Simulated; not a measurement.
{"formula": "Y2MnPt4Al3", "space_group": "P-4m2", "property": "magnetic ground state among collinear orders", "method": {"name": "r²SCAN", "program": "dft", "known_error": "On metals of V to Ni other than oxides and halides in our tests, it told rightly whether a magnet has a net moment or is an antiferromagnet in 82 of 96, made strong magnets' net moments 14% too large on average, and gave moments to 13 of 22 that have no magnetic order. Its competing phases and elements may have used any of our builds. Put on one zero, their energies agreed within 0.13 meV per atom in nine of ten, but about one magnetic run in fifty ended in another state."}, "notes": ["The moments are spins alone, and a site's is that within a sphere whose radius is about 0.4 of its atom's shortest bond.", "The values with spin–orbit coupling rest on a further run, with no atom moved and the spins started along c. All the others leave it out.", "Plain r²SCAN's moments in the antiferromagnetic metals that we tested were about right where the measured ones are large, but 1 to 2 μB too high where those are about 2 μB or less. Plain r²SCAN also gives moments, small or large, to many metals that have no magnetic order."], "caution": "Some of these results are doubtful; see the notes after them.", "values": {"magnetic_order": "antiferromagnetic", "kind_of_order_is_decided_in_this_method": true, "net_moment_μB_per_formula_unit": 0.0, "site_moments_μB": {"Mn": [3.82, -3.82]}, "with_spin_orbit": {"sizes_of_spin_moments_μB": {"Mn": 3.82}}, "without_it_on_the_same_k_points": {"sizes_of_spin_moments_μB": {"Mn": 3.83}}, "list_of_orders": [{"order": "the ground state's order (spins opposed in all of the Mn–Mn pairs at 4.09 Å and all at 10.93 Å)", "energy_meV_per_magnetic_atom": -58}, {"order": "spins opposed in all of the Mn–Mn pairs at 4.09 Å and half at 10.93 Å", "energy_meV_per_magnetic_atom": -45}, {"order": "spins opposed in half of the Mn–Mn pairs at 4.09 Å and all at 10.93 Å", "energy_meV_per_magnetic_atom": -36}, {"order": "spins opposed in all of the Mn–Mn pairs at 4.09 Å and none at 10.93 Å", "energy_meV_per_magnetic_atom": -24}, {"order": "parallel spins", "energy_meV_per_magnetic_atom": 0}]}, "structure": {"cell": {"a": 4.111, "c": 10.801}, "sites": [["Y", "2g", 0, 0.5, 0.2495], ["Mn", "1a", 0, 0, 0], ["Pt", "1c", 0.5, 0.5, 0.5], ["Pt", "1d", 0, 0, 0.5], ["Pt", "2g", 0, 0.5, 0.8573], ["Al", "1b", 0.5, 0.5, 0], ["Al", "2g", 0, 0.5, 0.6306]], "relaxed_in": "r²SCAN", "starting_structure": "a calculated one from the Alexandria database"}, "ground_state": {"method": "r²SCAN", "program": "dft", "energy_above_hull_meV_per_atom": 32}, "notes_on_the_results": {"notes": ["By their coarse meshes of k-points, the list's energies can be several meV off.", "Spins are opposed in all of the Mn–Mn pairs at 4.11 Å and in none at 5.81 Å. The spins form alternating (111) layers, 2.8 Å apart.", "This is the lowest state found from seven collinear starts. The list's distances and energies, per Mn, are from rougher runs with fewer k-points, on the structure relaxed from parallel spins. With the two compared states relaxed and with the full k-points, this state lies 60 meV per Mn below parallel spins. The list leaves out further states, from −16.1 up."]}}